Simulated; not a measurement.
{"formula": "Mg9InSn2", "space_group": "P4/mmm", "property": "optical response and colour of a metal", "method": {"name": "r²SCAN", "program": "dft", "known_error": "In our tests on 21 metals, its reflectance near 633 nm missed the measured one by 4 percentage points in the median, but by 19 to 28 in copper, TiN and AuAl₂, and in an earlier test by 38 in VN."}, "notes": ["The spectrum is that of independent particles, without local fields or spin–orbit coupling. The free electrons' damping isn't calculated, but taken as 0.1 eV. The transitions between bands are smeared by 0.1 eV, and their lifetimes, which would smooth peaks and dips, are left out.", "A reflectance is a flat surface's at normal incidence, and the colour is that of its mirror reflection in daylight. They and ε are means over polarisations. The film is free-standing and has that mean ε, and the sunlight is AM1.5G. The sphere is far smaller than the wavelength, and a value for a range is a mean over photon energy.", "The lowest plasmon is taken as the first energy at which ε₁ rises through zero with an ε₂ under 2, or under 5 if that zero is sharp. The strongest peak of energy loss can lie far higher. Over 8 eV ε₁ often grazes zero, so the plasmon can be many eV wide, and another zero could have counted. Its energy hasn't been tested against measurement."], "values": {"unscreened_plasma_energy_of_free_electrons_eV": 6.55, "least_unscreened_plasma_energy_over_polarisations_eV": 6.23, "polarisation_of_plasmon_and_onset": "none, as they are those of the mean ε", "lowest_plasmon_eV": 12.09, "interband_onset_eV": null, "reflectance_percent": {"450 nm": 75, "550 nm": 78, "633 nm": 75, "650 nm": 74}, "permittivity_at_633_nm": {"ε1": -24, "ε2": 40}, "interband_ε2": {"0.5 eV": 45, "0.75 eV": 19, "1 eV": 26, "1.25 eV": 45, "1.5 eV": 32, "2 eV": 36, "3 eV": 11, "5 eV": 1.6}, "plasmonic_quality_−ε1/ε2_at_633_nm": 0.6, "colour_CIELAB": {"L*": 90, "a*": -1, "b*": 1, "C*": 1}, "sunlight_absorbed_by_an_opaque_piece_percent": 25, "daylight_through_a_10_nm_film_percent": 13, "width_of_hyperbolic_range_eV": 0.0, "absorption_of_a_small_sphere_in_water_um2_per_um3": {"400 to 700 nm": 7.9, "700 to 1350 nm": 3.6}, "mean_interband_ε2_from_800_to_2500_nm": 31}, "structure": {"cell": {"a": 4.458, "c": 13.364}, "sites": [["Mg", "1a", 0, 0, 0], ["Mg", "2e", 0, 0.5, 0.5], ["Mg", "2g", 0, 0, 0.3333], ["Mg", "4i", 0, 0.5, 0.166], ["In", "1c", 0.5, 0.5, 0], ["Sn", "2h", 0.5, 0.5, 0.3331]], "relaxed_in": "r²SCAN", "starting_structure": "a calculated one from the Alexandria database"}, "ground_state": {"method": "r²SCAN", "program": "dft", "energy_above_hull_meV_per_atom": 38, "magnetic_order": "none"}, "notes_on_the_results": {"notes": ["The free electrons' plasma energy is 6.55 eV (6.7 across c and 6.2 along c). With the transitions between bands, the lowest plasmon lies at 12.09 eV, where the mean ε₁ rises through zero and ε₂, with the free electrons' part, is 0.10.", "Up to 8 eV, the mean ε₂ of the transitions between bands has local peaks of 45 at 1.3 eV and 43 at 1.8 eV. It is already over 1 at 0.3 eV, the lowest energy that is looked at, so no onset is given. A clear window, in which it stays under 1 just above the plasmon, is looked for only where the plasmon lies under 5 eV.", "At 633 nm, depending on the polarisation, it reflects 74% across c and 79% along c, a contrast of 6 points by the unrounded values.", "Between 0.5 and 5 eV, a small sphere of it in water absorbs with its most prominent peak at 1.60 eV, where its cross-section for each volume is 5.0 μm² per μm³ and ε is −8.4 + 31i for the polarisation that absorbs most. By 5 eV that cross-section has risen further, to 108. The sphere's plasmon needs ε₁ near −3.5 and a small ε₂."]}, "run_times": {"this_property": ["r²SCAN single point with independent-particle optics (12 atoms, 256 k-points, 128-point k-mesh for the optics, 146 bands, k·p interpolation between the k-points): 2.0 min on 4 vCPUs (AMD EPYC)."]}}